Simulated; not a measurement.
{"film": "amorphous In–Zn oxide (In:Zn = 1:3)", "defect": "one added H", "method": "Plane-wave PAW DFT in VASP 6.6.1, with the potentials In_d, Ga_d_GW, Zn, O and H, at 450 eV, in a periodic amorphous cell of about 72 metal atoms, made self-consistent at the one k-point (¼, ¼, ¼). Each run begins with a rough one in PBEsol, which in a charged cell gives a BRMIX warning, as it starts from neutral atoms. Every run is a single point at a structure that r²SCAN relaxed in our DFT code, in a cell that a learned potential had quenched. A defect's structure is a minimum from a search about one site. It needn't be the lowest there, nor its charge the stable one. The cell has one defect for about 100 O, and a uniform background cancels any charge. Its O are matched to the perfect film's by the least movement, which also names any vacant site, and a distance from the defect is from the nearest of that site and its H. The O K edge is the absorption of X-rays by one O's 1s electron, in the dipole approximation, as the mean of three polarisations. The cell is made self-consistent, without spin, with a whole 1s electron or half of one taken from that O and from the cell, in the meta-GGA r²SCAN or LAK. With that density held, the empty levels are found at four special k-points. A line's energy is its level, plus the cost in total energy of the whole hole in the same functional, plus one constant for each method, which puts crystalline ZnO's highest peak at 537.6 eV, the median of seven published spectra, which span 1.1 eV. Lines are Gaussians, 1 eV wide at half height, and there are no vibrations or excitations of a second electron. Everything is for 528 to 548 eV. The edge is where the cross-section first reaches 0.25 Mb, the mean energy is weighted by it, and a peak is a maximum that stands out by 3% of the highest. An initial-state shift is the depth of r²SCAN's 1s level with no hole, less the mean in the perfect cell. For that, the levels of the half of the atoms that lie furthest from the defect are aligned with the perfect cell's. The O is the hydroxyl's, or at a vacancy the one within 4 Å whose level the vacancy changes most, up or down. It's compared with the O at the same site of the perfect film. A film's spectrum would be the mean over all its O. The initial-state shifts aren't corrected for the charged defect's periodic images or background. In, Ga and Zn count as bonded to O within 2.65, 2.35 and 2.5 Å, and to H within 2.45, 2.2 and 2.25, and H to O within 1.3.", "film's_making": "The film is modelled by 7 cubic, periodic and stoichiometric cells of 153 atoms, with no surface and no hydrogen of their own. A learned potential cooled each from a melt, at 30 K/ps from 1,900 to 700 K, at no pressure. Most compositions were cooled more slowly, but those like this one then tend to crystallise. 3 more of this film's cells were dropped for beginning to crystallise. r²SCAN relaxed the cells to zero pressure, though a cube keeps a shear stress of about 1 GPa, and aged them: it put a vacancy (neutral, and +2) or a proton at each O, or a hydride beside each metal atom, relaxed, undid that and relaxed again, and kept any form that was over 0.04 eV lower with no O–O or metal–metal bond. A wider search can still find lower ones. A sputtered or ALD film isn't made so, and its structure may differ.", "known_errors": "At three sites in r²SCAN with a whole hole, a 3×3×3 mesh in place of the four k-points changed the cross-section by 1% on average, and moved the edge and peaks by at most 0.1 eV, though a faint peak can come or go. No larger cell was tried, and no second code has repeated a spectrum.", "lab_check": "Six measured peaks of crystalline β-Ga₂O₃, In₂O₃ and Mg(OH)₂ were compared with our nearest ones. On the scale that we had fixed beforehand, from the highest peaks of ZnO and MgO, r²SCAN's with a whole hole were 1.0 eV off on average, or 30% of the peaks' spacing, which misses our bar of 15%. That matched different peaks of MgO, so after seeing the spectra we set the scale here on ZnO alone. On it the miss is 0.5 eV (15%) with a whole hole in either functional, which is no fresh test. Half a hole does as well on the oxides, but gives no separate first peak in the hydroxide. The heights weren't checked, and we found no measured spectrum of a film like these or of a defect.", "series": "O K edges: added H atoms in amorphous In–Zn oxide (In:Zn = 1:3)", "cell": {"name": "cell 2, site 141", "atoms_with_no_defect": "In18 Zn54 O81", "side_Å": 12.27, "film's_density_g/cm³": 6.03}, "charge": "+1", "hydrogen_is": "a hydroxyl", "atoms_within_4_Å_of_the_defect_or_described_below,_by_their_numbers_in_this_cell,_xyz_in_Å": "H 153: 0.00 0.00 0.00; O 86: -0.54 -0.84 0.23; O 136: 0.75 1.29 -0.27; Zn 18: -1.76 0.37 1.41; Zn 48: 1.13 -2.01 -0.38; Zn 44: 2.40 0.33 -0.47; Zn 34: -1.62 -1.31 -1.37; In 6: -0.76 1.88 -1.67; O 131: 2.22 -1.03 1.03; Zn 61: 0.60 2.11 1.51; Zn 46: 0.94 -0.66 2.48; O 141: -2.13 1.81 0.09; O 143: -0.33 0.83 2.68; O 140: 1.96 -0.97 -1.92; O 90: -1.88 0.17 -2.59; O 94: -0.50 -2.81 -1.84; O 76: -2.74 -1.03 2.33; Zn 70: 1.65 0.29 -3.45; O 125: 0.70 1.91 -3.29; O 97: 1.08 -3.73 0.50; O 138: 0.23 -2.37 3.20", "O": "atom 86", "is": "a hydroxyl's O", "neighbours_(and_how_many_O_each_metal_has)": "Zn at 1.98 Å (4 O), Zn at 2.09 Å (4 O), Zn at 2.13 Å (5 O); H at 1.026 Å", "from_the_defect_Å": 1.03, "in_the_perfect_film": "Zn at 1.93 Å (4 O), Zn at 1.98 Å (4 O), Zn at 2.00 Å (5 O), Zn at 2.18 Å (5 O)", "moved_from_there_Å": 0.62, "initial-state_shift_in_r²SCAN_eV": 0.4, "of_which_the_change_from_the_perfect_film_eV": 0.77, "absorption_in_the_perfect_film": {"cross-section_in_Mb_at_every_0.5_eV_from_528_eV": {"r²SCAN, whole hole": "0.00 0.00 0.00 0.00 0.01 0.03 0.08 0.16 0.29 0.43 0.61 0.79 0.90 0.90 0.91 0.88 0.86 0.94 0.96 0.91 0.79 0.72 0.65 0.58 0.58 0.52 0.44 0.40 0.38 0.35 0.30 0.27 0.27 0.28 0.29 0.29 0.30 0.34 0.39 0.42 0.43", "r²SCAN, half a hole": "0.00 0.00 0.00 0.01 0.03 0.07 0.14 0.22 0.32 0.43 0.58 0.74 0.83 0.90 0.93 0.89 0.95 1.06 1.16 1.15 1.07 0.94 0.81 0.81 0.76 0.65 0.59 0.57 0.52 0.43 0.36 0.34 0.34 0.34 0.33 0.33 0.36 0.41 0.45 0.47 0.48", "LAK, whole hole": "0.00 0.00 0.00 0.00 0.01 0.03 0.08 0.18 0.30 0.45 0.61 0.78 0.87 0.86 0.88 0.85 0.84 0.92 0.93 0.88 0.76 0.68 0.62 0.55 0.56 0.51 0.43 0.39 0.37 0.34 0.29 0.26 0.26 0.28 0.28 0.28 0.29 0.33 0.38 0.41 0.42"}, "peaks_in_eV_(and_Mb)": {"r²SCAN, whole hole": "535.1 (0.91), 536.8 (0.96)", "r²SCAN, half a hole": "534.8 (0.93), 537.2 (1.18)", "LAK, whole hole": "535.1 (0.88), 536.8 (0.93)"}, "edge_eV": {"r²SCAN, whole hole": 531.86, "r²SCAN, half a hole": 531.65, "LAK, whole hole": 531.8}, "mean_energy_eV": {"r²SCAN, whole hole": 538.39, "r²SCAN, half a hole": 538.6, "LAK, whole hole": 538.35}}, "absorption_with_the_defect": {"cross-section_in_Mb_at_every_0.5_eV_from_528_eV": {"r²SCAN, whole hole": "0.00 0.00 0.00 0.00 0.00 0.00 0.00 0.01 0.03 0.08 0.17 0.26 0.33 0.44 0.57 0.70 0.79 0.88 0.95 1.11 1.25 1.34 1.47 1.56 1.45 1.02 0.68 0.53 0.44 0.37 0.33 0.30 0.27 0.25 0.24 0.26 0.31 0.32 0.29 0.30 0.33", "r²SCAN, half a hole": "0.00 0.00 0.00 0.00 0.00 0.00 0.01 0.03 0.07 0.13 0.19 0.24 0.30 0.38 0.47 0.57 0.68 0.74 0.80 0.96 1.15 1.28 1.26 1.28 1.37 1.49 1.39 1.10 0.85 0.73 0.65 0.54 0.42 0.34 0.32 0.37 0.39 0.36 0.35 0.37 0.39", "LAK, whole hole": "0.00 0.00 0.00 0.00 0.00 0.00 0.00 0.01 0.03 0.08 0.16 0.24 0.31 0.40 0.54 0.68 0.76 0.84 0.92 1.07 1.24 1.33 1.49 1.58 1.47 1.04 0.66 0.51 0.43 0.35 0.31 0.29 0.26 0.25 0.24 0.24 0.29 0.31 0.29 0.29 0.32"}, "peaks_in_eV_(and_Mb)": {"r²SCAN, whole hole": "539.6 (1.57)", "r²SCAN, half a hole": "540.6 (1.49), 545.9 (0.39)", "LAK, whole hole": "539.6 (1.58)"}, "edge_eV": {"r²SCAN, whole hole": 533.46, "r²SCAN, half a hole": 533.58, "LAK, whole hole": 533.55}, "mean_energy_eV": {"r²SCAN, whole hole": 539.35, "r²SCAN, half a hole": 539.98, "LAK, whole hole": 539.38}}, "change_from_the_perfect_film_eV": {"edge": {"r²SCAN, whole hole": 1.6, "r²SCAN, half a hole": 1.93, "LAK, whole hole": 1.75}, "mean energy": {"r²SCAN, whole hole": 0.96, "r²SCAN, half a hole": 1.38, "LAK, whole hole": 1.03}}, "run_times": ["r²SCAN ground state, with core levels and field gradients, in VASP, 2 runs (153 to 154 atoms): 330 to 449 s each on 16 vCPUs (Intel Xeon).", "r²SCAN single point with a core hole, and its absorption at that density, in VASP, 2 runs (153 to 154 atoms): 1,255 to 1,629 s each on 16 vCPUs (AMD EPYC).", "r²SCAN single point with half a core hole, and its absorption at that density, in VASP, 2 runs (153 to 154 atoms): 1,018 to 1,276 s each on 16 vCPUs (AMD EPYC, Intel Xeon).", "LAK single point with a core hole, and its absorption at that density, in VASP, 2 runs (153 to 154 atoms): 1,660 to 2,131 s each on 16 vCPUs (AMD EPYC).", "LAK ground state, with core levels and field gradients, in VASP, 2 runs (153 to 154 atoms): 407 to 454 s each on 16 vCPUs (AMD EPYC, Intel Xeon)."]}